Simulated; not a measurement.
{"formula": "BeZnSn2As4", "space_group": "I-4", "property": "point defect", "of": {"defect": "Li on Be's site"}, "method": {"name": "r²SCAN supercell at one k-point, searched from several starting structures in PBEsol, corrected for its size, and set against HSE06's band edges", "program": "VASP 6.6.1, with our DFT code for the band edges and the permittivity, and pydefect 0.10.1 for the correction", "known_error": "Twenty-four acceptors' levels were 0.26 eV from measured ones on average, and mostly too deep; formation energies were 0.5 eV off for Schottky and Frenkel pairs, nearly all in halides, and a like calculation of neutral oxygen vacancies was 0.8 eV off."}, "notes": ["Charges from +1 to −1 were calculated, in a supercell of 48 atoms whose images lie 10.7 Å apart. There, at one mean-value k-point, away from Γ, VASP relaxed seven defect structures with PBEsol, and then, with r²SCAN, the best at each charge that the defect held. A relaxation stops, often at its first step in the second functional, once it is predicted to gain under 4 meV more in the first or 8 meV in the second, and that gain is counted. One that runs out of steps may have up to 50 meV left. The size correction (after Kumagai and Oba) uses a static permittivity of 14.3 to 14.4 by axis.", "Only the nearest neighbours are listed, so longer bonds may be left out.", "The remaining notes are on the crystal's structure and ground state.", "With spin–orbit coupling a gap in r²SCAN is usually too narrow, so it needn't be nearer the real one than the gap without."], "caution": "Some of these results are doubtful; see the notes after them.", "values": {"host_band_gap_eV": 1.15, "stable_charges": [0, -1], "transition_levels": [{"charges": "0/-1", "above_valence_band_eV": 0.03, "below_conduction_band_eV": 1.12, "kind": "shallow acceptor"}], "formation_energy_with_fermi_level_at_valence_band_top_eV": {"0": 0.88, "-1": 0.91}, "formation_energy_with_fermi_level_in_mid_gap_eV": 0.33, "growth_for_these_energies": {"favours_the_defect": "most", "chemical_potentials_from_elements_at_0_K_eV": {"Li": -1.15, "Be": -0.77}, "in_equilibrium_with": ["the phases into which the crystal would decompose, in its place", "solid BeSnAs₂ from the Materials Project", "solid Li₃As₁₁ (structure by analogy)", "solid LiSn₂As₃ from Alexandria", "solid Li₂SnAs₂ (structure by analogy)"]}}, "structure": {"cell": {"a": 5.73, "c": 11.554}, "sites": [["Be", "2a", 0, 0, 0], ["Zn", "2c", 0, 0.5, 0.25], ["Sn", "2b", 0, 0, 0.5], ["Sn", "2d", 0, 0.5, 0.75], ["As", "8g", 0.2119, 0.2362, 0.1197]], "relaxed_in": "r²SCAN", "starting_structure": "a calculated one from the Open Quantum Materials Database"}, "ground_state": {"method": "r²SCAN", "program": "our DFT code", "energy_above_hull_meV_per_atom": 5, "magnetic_order": "none"}, "notes_on_the_results": {"notes": ["Aligned by the mean electrostatic potential, HSE06's valence-band top lies 0.19 eV below r²SCAN's, and its conduction-band bottom 0.17 eV above r²SCAN's, whose gap is 0.79 eV with the supercell's settings. These values leave out spin–orbit coupling, which narrows the ground state's gap by 0.11 eV. Unless it is said below, a deep level stays put while those edges move, so its depth changes by that edge's shift.", "The level (0/−1) is shallow: no deeper state of its hole was found by a search that began in PBEsol, and a hydrogen-like model with a calculated band mass of 0.39 free-electron masses binds it by roughly 0.026 eV.", "At a charge of −1, it has 4 As at 2.42 Å, where Be had 4 As at 2.28 Å.", "These energies put the crystal 5 meV per atom above its competing phases of other formulas, which is within the functional's error, so it is taken as level with them, which narrows the chemical potentials' range or fixes them.", "With the Fermi level at the valence-band top, the formation energy is 1.54 eV at a charge of +1. By these runs that charge is never stable, and in a larger cell the defect may not keep it.", "With the Fermi level less than 0.24 eV below the conduction-band bottom its energy is below zero, so it would form until it had pushed the Fermi level back.", "The remaining notes are on the crystal's structure and ground state.", "At its size, the gap in r²SCAN is typically 20 to 40% too narrow, by our tests, and can be under half the real one."]}, "run_times": {"this_property": ["Our DFT code, r²SCAN single point (8 atoms, 4×4×4 k-mesh): 10 s on 4 vCPUs (Intel Xeon Platinum 8488C).", "Our DFT code, HSE06 single point with band energies (8 atoms, 75 k-points, bands at 2 k-points): 56 s on 16 vCPUs (AMD EPYC).", "Our DFT code, r²SCAN single point with band energies (8 atoms, 5×5×5 k-mesh, bands at 4 k-points): 11 s on 4 vCPUs (Intel Xeon Platinum 8488C).", "Our DFT code, r²SCAN DFPT Γ-point phonons, permittivity and Born charges with their ground state (8 atoms, 200 k-points, further k-points of its own for the field's response): 5.3 min on 4 vCPUs (Intel Xeon 6975P-C).", "pydefect, finite-size charge corrections, 7 runs: 2 to 3 s each on 4 vCPUs, summing to 15 s.", "Its runs, timed or not, include those on the perfect crystal, and any on an element, but not those behind its hull of competing phases."]}}